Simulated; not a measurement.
{"formula": "KMnInBr4", "space_group": "P2_1/m", "property": "magnetic ordering temperature, exchange couplings and magnons", "method": {"name": "r²SCAN+U+rVV10 (U = 1.7 eV on Mn) fit to collinear orders' energies, with a classical Monte Carlo", "program": "The DFT code and UppASD 6.0.2", "known_error": "On oxides and fluorides with a U it was mostly too low, and came within a quarter of the measured ordering temperature for 7 of 9 in our first test but only 1 of 11 in a second, where it gave 0.1 to 2 times the measured one, and it was far too high for a ferromagnetic iodide."}, "notes": ["These values belong to the calculated collinear order, which may well not be the real one, and another order would have others.", "The couplings are from the energies of collinear orders, with the relaxed crystal held. 17 runs were made, in cells of up to 28 atoms. The k-meshes have 12 to 27 points.", "The model leaves out anisotropy, which can hold a collinear order against a small gain.", "The Curie–Weiss temperature is much rougher than an ordering temperature, and can have the wrong sign where couplings compete.", "A coupling's neighbours are the number of such pairs that an atom of its first site has, on average.", "With the same couplings, quantum spins S would have mean-field and Curie–Weiss temperatures (S + 1)/S times as large as these classical ones.", "With a U the couplings and magnons may still be too strong. Classical spins order too low, which can hide that in the temperature.", "The remaining notes are on the crystal's structure and ground state.", "In our tests on five chlorides and bromides, the gap in r²SCAN with a U was up to 1.5 eV too narrow.", "r²SCAN+U+rVV10 can choose the wrong magnetic order, or give one to a crystal that really has none."], "caution": "Some of these results are doubtful; see the notes after them.", "structure": {"cell": {"a": 7.42, "b": 7.351, "c": 8.907, "beta": 108.17}, "sites": [["K", "2e", 0.2251, 0.25, 0.0557], ["Mn", "2e", 0.7751, 0.25, 0.2026], ["In", "2e", 0.2577, 0.25, 0.5623], ["Br", "2e", 0.5801, 0.25, 0.3847], ["Br", "2e", 0.5879, 0.25, 0.9157], ["Br", "4f", -0.0095, 0.0072, 0.7396]], "relaxed_in": "r²SCAN+U+rVV10 (U = 1.7 eV on Mn)", "starting_structure": "a calculated one from the Alexandria database"}, "values": {"neel_temperature_K": null, "mean_field_temperature_K": null, "curie_weiss_temperature_K": -5.1, "model_keeps_the_order": false, "magnon_bandwidth_meV": null, "mean_spins_with_what_they_induce_μB": {"Mn": 5.0}, "chief_couplings": [{"pair": "Mn–Mn", "distance_Å": 5.83, "neighbours": 2, "spins": "half opposed", "J_meV": -0.25}, {"pair": "Mn–Mn", "distance_Å": 6.46, "neighbours": 2, "spins": "half opposed", "J_meV": 0.02}, {"pair": "Mn–Mn", "distance_Å": 6.72, "neighbours": 2, "spins": "half opposed", "J_meV": -0.01}, {"pair": "Mn–Mn", "distance_Å": 7.35, "neighbours": 2, "spins": "opposed", "J_meV": -0.24}, {"pair": "Mn–Mn", "distance_Å": 7.42, "neighbours": 2, "spins": "opposed", "J_meV": -0.08}, {"pair": "Mn–Mn", "distance_Å": 8.47, "neighbours": 2, "spins": "half opposed", "J_meV": -0.07}, {"pair": "Mn–Mn", "distance_Å": 8.91, "neighbours": 2, "spins": "parallel", "J_meV": -0.04}]}, "ground_state": {"method": "r²SCAN+U+rVV10", "program": "dft", "energy_above_hull_meV_per_atom": 62, "magnetic_order": "antiferromagnetic"}, "notes_on_the_results": {"notes": ["They are fitted to E = −Σ J e·e over pairs of unit vectors, so a positive J favours parallel spins. There are 7 couplings, out to 8.9 Å, which take in those of longer bonds. The fit misses the energies by 0.01 meV per spin, where those energies span 1.0 meV per spin. One of the orders lies 0.09 meV per spin below the calculated order.", "All of one atom's couplings add up to: Mn +0.55 meV. In such a sum each counts as positive where it favours this order. In the model, parallel spins lie 0.94 meV per spin above this order, with the structure held.", "Cooled in UppASD, the model ends in a spiral or canted state, 0.10 meV per spin below this order. That gain is 26.4% of the cooled state's energy. In that state the Mn–Mn pairs at 5.83 Å that are parallel in this order have a mean cosine of −0.17, and the Mn–Mn pairs at 5.83 Å that are opposed in this order have a mean cosine of −0.17.", "In a classical Monte Carlo (UppASD) the cooled state orders at 1.5 K, against 2.8 K in mean field. Since that state isn't the collinear order that was calculated, neither of its temperatures is given as a value."]}, "run_times": {"this_property": ["r²SCAN+U+rVV10 single point, 17 runs (spin-polarised): from 10 s (14 atoms, 3×3×3 k-mesh) to 28 s (28 atoms, 12 k-points) on 16 vCPUs, summing to 4.7 min.", "UppASD, classical Heisenberg Monte Carlo temperature scan with the model's ground state (4 spins and 28 couplings per cell, supercells of some thousands of spins): 47 s on 16 vCPUs (Intel Xeon).", "Together these used 87 vCPU-minutes."]}}